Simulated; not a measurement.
{"formula": "RbCuMgF6", "space_group": "Imma", "property": "relaxed structure and formation energy", "method": {"name": "r²SCAN", "program": "dft", "known_error": "On oxides and halides in our tests, it missed measured formation enthalpies by 0.07 eV per atom and volumes by 1% on average. Its competing phases and elements may have used any of our builds. Put on one zero, their energies agreed within 0.13 meV per atom in nine of ten, but about one magnetic run in fifty ended in another state."}, "notes": ["A learned potential took the relaxation's first steps, and DFT finished it. No distortion of lower symmetry was looked for, except any that an order of spins or orbitals brings, so the crystal may be unstable against one.", "The hull is built from a list of measured and predicted phases of these elements, in the same method. Most of those were relaxed by a learned potential and then loosely by DFT, which in a few left the potential's cell as it was.", "In our tests the cohesive energies of 22 transition metals missed by 0.4 eV per atom on average, and a compound carries its elements' errors in proportion.", "A label such as F1 counts that element's sites, in the structure's order.", "The formation energy is relative to bcc Rb, fcc Cu, hcp Mg and F₂ molecules.", "Our list of phases has no other structure of this formula, so none was compared.", "r²SCAN can choose the wrong magnetic order, or give one to a crystal that really has none."], "caution": "Some of these results are doubtful; see the notes after them.", "values": {"formation_energy_eV_per_atom": -2.752, "energy_above_hull_meV_per_atom": 0, "cohesive_energy_eV_per_atom": 4.04, "band_gap_eV": 1.74, "gap_is_direct": false, "least_direct_gap_eV": 1.76, "density_g_per_cm3": 3.7, "volume_Å3_per_atom": 14.34, "magnetic_order": "antiferromagnetic", "kind_of_order_is_decided_in_this_method": true, "net_moment_μB_per_formula_unit": 0.0, "dimensions_of_bonding": 3, "is_polar": false, "nearest_neighbours_Å": {"Cu–F": 1.87, "Mg–F": 1.93, "Rb–F": 2.92}, "neighbours": {"Rb": "6 F (1 at 2.92, 4 at 3.06 and 1 at 3.31 Å) [12 more F at 3.57 to 3.66 Å]", "Cu": "6 F (4 at 1.87 and 2 at 1.89 Å) [CuF₆ octahedron]", "Mg": "6 F (2 at 1.93 and 4 at 1.99 Å) [MgF₆ octahedron, angles 85 to 95°]", "F1": "2 Mg at 1.93 Å (134° apart) and 1 Rb at 2.92 Å", "F2": "2 Cu at 1.89 Å (143° apart) and 1 Rb at 3.31 Å", "F3": "1 Cu at 1.87 Å, 1 Mg at 1.99 Å and 1 Rb at 3.06 Å"}, "shortest_distances_of_other_pairs_Å": {"Mg–Mg": 3.56, "Cu–Mg": 3.58, "Cu–Cu": 3.58}, "lowest_mixture_of_other_formulas": [{"formula": "RbCuF4", "space_group": "P-62m", "share_of_atoms": 0.667, "formation_energy_eV_per_atom": -2.205, "structure_is_from": "our own calculations"}, {"formula": "MgF2", "space_group": "P4_2/mnm", "share_of_atoms": 0.333, "formation_energy_eV_per_atom": -3.835, "structure_is_from": "the Materials Project"}], "energy_above_that_mixture_meV_per_atom": -4}, "structure": {"cell": {"a": 7.114, "b": 7.166, "c": 10.128}, "sites": [["Rb", "4e", 0, 0.25, 0.6131], ["Cu", "4a", 0, 0, 0], ["Mg", "4c", 0.25, 0.25, 0.25], ["F", "4e", 0, 0.25, 0.3247], ["F", "4e", 0, 0.25, 0.94], ["F", "16j", 0.1897, 0.0454, 0.1237]], "relaxed_in": "r²SCAN", "before_relaxation": {"source": "a calculated one from the Alexandria database", "space_group": "Imma", "cell": {"a": 7.189, "b": 7.361, "c": 10.237}, "sites": [["Rb", "4e", 0, 0.25, 0.6159], ["Cu", "4a", 0, 0, 0], ["Mg", "4c", 0.25, 0.25, 0.25], ["F", "4e", 0, 0.25, 0.3255], ["F", "4e", 0, 0.25, 0.946], ["F", "16j", 0.1915, 0.0426, 0.1254]]}}, "notes_on_the_results": {"notes": ["Through its 6 F, Cu shares corners with 2 Cu (Cu–F–Cu 143°) and 4 Mg. Through its 6 F, Mg shares corners with 4 Cu and 2 Mg (Mg–F–Mg 134°). That count leaves out Rb.", "The band gap is indirect, from the zone-boundary point k = (0.5, 0.5, 0) to the zone-boundary point k = (0, 0.5, 0.5). The least direct gap lies at the zone-boundary point k = (0.5, 0.5, 0). Here k is in the reciprocal axes of the conventional cell.", "Without a U, the gap in r²SCAN of a compound with moments on an open d shell can be several times too narrow."]}, "run_times": {"relaxation_and_ground_state": ["The learned potential PET-MAD, first guess at the structure, which DFT may not use (18 atoms): 8 s on 4 vCPUs (AMD EPYC).", "r²SCAN single point, 4 runs (18 atoms): from 9 s (72 k-points, light settings) to 15 s (4×4×4 k-mesh, spin-polarised, light settings) on 4 vCPUs (Intel Xeon), summing to 50 s.", "r²SCAN single point, 12 runs (spin-polarised): from 6 s (36 atoms, 32 k-points, light settings) to 32 s (72 atoms, 16 k-points, light settings) on 16 vCPUs, summing to 2.8 min.", "r²SCAN relaxation, 2 runs (18 atoms, spin-polarised, 5 steps): 10 s (4×4×4 k-mesh) and 10 s (48 k-points) on 16 vCPUs (Intel Xeon).", "r²SCAN single point with band energies, 2 runs (18 atoms, 144 k-points, spin-polarised): 19 s (bands at 79 k-points) and 39 s (bands at 37 k-points) on 16 vCPUs (Intel Xeon).", "Together these used 69 vCPU-minutes."]}}